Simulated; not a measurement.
{"formula": "KEu2F8", "space_group": "C2/m", "property": "electric field gradients and quadrupole couplings", "method": {"name": "r²SCAN", "program": "dft", "known_error": "In our tests on 74 crystals, none a known magnet or with a U, 83 quadrupole couplings lay typically 10% from the measured ones, but small ones can be far off, and in four salts with nearly degenerate d orbitals Fe's Mössbauer splittings were mostly 1.6 to 3 times too large."}, "notes": ["The gradients are for atoms at rest. Vzz is the tensor's principal value of largest size. A coupling is the size of eQVzz/h, for the isotope's tabulated quadrupole moment Q (Stone, IAEA, INDC(NDS)-0833, 2021). A site's number counts its element's sites in the structure's order.", "Spin–orbit coupling is left out, which can move the gradients at and beside Eu. In our tests it moved some heavy elements' by next to nothing, and Bi's in Bi₂Se₃ by over half.", "The gradients are those of the magnetic state, whose order, uneven filling of the orbitals or slight distortion can give a site a gradient or an asymmetry that the structure's symmetry forbids. Where it makes a site's atoms differ, the largest is given. An NQR line leaves out the hyperfine field of that order, which would split it.", "The remaining notes are on the crystal's structure and ground state.", "r²SCAN can make the volume of a compound of divalent Eu 5% too small. It also binds trivalent Eu too weakly, by about 0.6 eV for each Eu atom beyond its usual error, in our test against measurement.", "r²SCAN can choose the wrong magnetic order in a metal."], "caution": "Some of these results are doubtful; see the notes after them.", "structure": {"cell": {"a": 6.935, "b": 10.722, "c": 4.334, "beta": 98.61}, "sites": [["K", "2a", 0, 0, 0], ["Eu", "4h", 0, 0.325, 0.5], ["F", "4g", 0, 0.2661, 0], ["F", "4i", 0.3946, 0, 0.2335], ["F", "8j", 0.1905, 0.1447, 0.573]], "relaxed_in": "r²SCAN", "starting_structure": "a guess, made by putting other elements into another crystal's structure, and relaxing or resizing it with learned potentials"}, "values": {"sites": {"K": {"Vzz_1e21_V_per_m2": -0.47, "asymmetry": 0.55, "Vzz_axis": "at 28° to its shortest bond (to F)", "isotope": "39K", "quadrupole_coupling_size_MHz": 0.682, "highest_NQR_line_MHz": 0.358}, "Eu": {"Vzz_1e21_V_per_m2": null}, "F1": {"Vzz_1e21_V_per_m2": 3.99, "asymmetry": 0.41}, "F2": {"Vzz_1e21_V_per_m2": -4.39, "asymmetry": 0.14}, "F3": {"Vzz_1e21_V_per_m2": 5.33, "asymmetry": 0.66}}}, "ground_state": {"method": "r²SCAN", "program": "dft", "energy_above_hull_meV_per_atom": 12, "magnetic_order": "ferromagnetic"}, "notes_on_the_results": {"notes": ["In 10²¹ V/m², Vzz comes out as +11.0 (asymmetry 0.46) at Eu. That isn't given as a value, since the f shell isn't half full, and this calculation can't be relied on for which of its orbitals are filled.", "At F1, F2 and F3, a coarser mesh of k-points may change the gradient by up to a quarter, or by 0.04 × 10²¹ V/m² where it is small.", "The remaining notes are on the crystal's structure and ground state.", "Its Eu has a moment of about 6 μB, which marks it as trivalent, or nearly so. The real trivalent ion has no moment in its ground state, since its orbital moment, which is left out here, cancels its spin. r²SCAN also puts its one empty majority-spin 4f level at or just above the Fermi level, which closes any real gap or makes it far too narrow.", "The ground state's Fermi level lies about 0.1 eV below a gap of about 0.4 eV, with 1 hole between them for every 11 atoms. r²SCAN puts europium's filled 4f states too high, which often closes a gap, and then makes its magnetic order unreliable. In that functional the crystal's electrons nearly fill whole bands, so the real one may well be a semiconductor."]}, "run_times": {"this_property": ["r²SCAN single point with electric field gradients, 2 runs (11 atoms, spin-polarised): 92 s (588 k-points) and 3.3 min (1,296 k-points) on 16 vCPUs (Intel Xeon)."]}}